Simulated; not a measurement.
{"formula": "RbGaTe2", "space_group": "I4/mcm", "property": "spin–orbit splittings at the band edges", "method": {"name": "r²SCAN with spin–orbit coupling", "program": "dft", "known_error": "In our tests on 11 semiconductors with no atom heavier than tellurium, r²SCAN's split-off energies were typically 5% under the measured ones (in Carrier and Wei, arXiv:cond-mat/0403409), while its gaps are usually too narrow, and its spin splittings have had only one test against measurement (Sakano et al., arXiv:1205.3005)."}, "notes": ["The bands, and so the gap, were made self-consistent with spin–orbit coupling, with no atom moved.", "The crystal has an inversion, which with time reversal keeps every level twofold, so no band's spins are split.", "Coordinates of k are in the reciprocal axes of the conventional cell.", "The remaining notes are on the crystal's structure and ground state.", "Without spin–orbit coupling, a narrow gap in r²SCAN+rVV10 of a compound of Sb, Te, Hg or Tl can be too wide as well as too narrow.", "With spin–orbit coupling a gap in r²SCAN+rVV10 is usually too narrow, so it needn't be nearer the real one than the gap without."], "structure": {"cell": {"a": 8.746, "c": 7.018}, "sites": [["Rb", "4a", 0, 0, 0.25], ["Ga", "4b", 0, 0.5, 0.25], ["Te", "8h", 0.161, 0.661, 0]], "relaxed_in": "r²SCAN+rVV10", "starting_structure": "a calculated one, made by putting other elements into a structure from the Materials Project or the Crystallography Open Database and relaxing it with the learned potential PET-OMat"}, "values": {"r²SCAN_gap_without_the_coupling_eV": 1.12, "r²SCAN_gap_with_the_coupling_eV": 0.87, "valence_top_at": "Γ", "conduction_bottom_at": "zone-boundary point k = (1, 0, 0)", "valence_spin_splitting_meV": 0, "valence_spin_splitting_coefficient_α_eV_Å": 0, "conduction_spin_splitting_meV": 0, "conduction_spin_splitting_coefficient_α_eV_Å": 0}, "ground_state": {"method": "r²SCAN+rVV10", "program": "dft", "energy_above_hull_meV_per_atom": 0, "magnetic_order": "none"}, "notes_on_the_results": {"notes": ["Without the coupling, neither edge is a threefold level that lies clear of the other bands, so no split-off energy is given."]}, "run_times": {"this_property": ["r²SCAN single point, 2 runs (8 atoms): 4 s (32 k-points) and 6 s (192 k-points) on 4 vCPUs (AMD EPYC).", "r²SCAN single point with band energies, 2 runs (8 atoms, 32 k-points): 4 s (bands at 12 k-points) and 15 s (bands at 36 k-points) on 4 vCPUs (AMD EPYC).", "r²SCAN+SOC single point with band energies (8 atoms, 32 k-points, with a search for the band edges over many further k-points): 8 s on 16 vCPUs (AMD EPYC).", "Together these used 4.1 vCPU-minutes."]}}